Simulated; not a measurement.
{"material": "HfPt₃ on InGaAs₂(001)", "family": "metallic compounds on III–V and II–VI semiconductors", "design": {"semiconductor": "InGaAs2", "face": "(001)", "contact": "HfPt3"}, "name": "HfPt₃ on InGaAs₂(001)", "semiconductor": "InGaAs2", "semiconductor_face": "(001)", "contact": "HfPt3", "contact_structure": "relaxed from COD 1523507", "contact_space_group": "P6_3/mmc", "spin": "none, so any magnetic order is left out", "terminating_element": null, "segregated_element": null, "method": "Periodic cells of alternating semiconductor and contact, each with two interfaces and its own orientation of the contact, which takes the strain. The learned potential PET-MAD chose each cell's endings and arrangement. Our DFT code then relaxed all but the semiconductor's middle in r²SCAN (PAW, 480 eV). A barrier joins r²SCAN's Fermi level to the bulk's HSE06 band edges through the electrostatic potential in that middle, with spin–orbit coupling in the valence edge. It and the interface energy are means of the cell's two interfaces. The interface energy is against the bulk semiconductor and the strained contact, whose strain energy is the learned potential's, at the chemical potentials given, which are in the middle of any range that is left free, and against the pure element for any added atoms. That with no reservoir has each cell at the potentials that favour it least, of those that the two crystals allow with the difference between the two mixed elements held as given. A relaxation has settled once its forces are under 0.12 eV/Å and the next step promises under 0.03 eV, or once they are under 0.35 eV/Å and two steps have gained under 0.03 eV.", "check_against_measurements": {"summary": "This method failed its comparison with measurements on such contacts. Against 47 published barriers of cleanly laid contacts on III–V crystals, nearly all pure metals and two on an antimony-covered face, it was 0.30 eV off (root mean square), and 0.19 eV too low on average. The difference between two contacts on one crystal was 0.22 eV off, which is worse than the 0.17 eV of predicting none, though the difference between two semiconductors under one metal did beat that. These compounds, the ordered alloys and interface energies are unchecked. So these values are this method's, and aren't known to be a real contact's.", "properties": {}}, "notes": ["with one cell, the barrier is that of the arrangement found, and another search could give a different one", "arsenic's chemical potential is against its layers as r²SCAN relaxed them, which lie much further apart than in grey arsenic", "every interface is clean and at 0 K; the search lets the outer 3 to 4 Å of each crystal mix, which for a reactive metal can take up most or all of the contact, as that may be only 11 Å thick", "the search is short and can miss the lowest arrangement, and the barriers have no image lowering or band bending", "the k-mesh is shifted to leave out the zone's centre, so states at a band's very edge aren't sampled; a negative barrier means that the Fermi level lies in the band, and its size is rough", "VASP supplied the band edges' small steps from the k-mesh to the true extrema, and the spin–orbit shift", "the two mixed elements' chemical potentials differ as the energies of formation of InAs and GaAs do, or as nearly as the contact allows", "InGaAs₂ is an ordered crystal, which stands for the alloy with equal parts"], "caution": "Some of these results are doubtful; see the notes after them.", "electron_barrier_eV": -0.06, "hole_barrier_eV": 0.57, "hse06_band_gap_eV": 0.52, "interface_energy_J_per_m2": 1.16, "interface_energy_with_no_reservoir_J_per_m2": 1.46, "values_are": "means over the cells", "cells_without_a_result": 0, "barrier_standard_error_eV": 0.14, "barrier_standard_error_is": "from the 0.14 eV by which such a contact's cells usually scatter", "chemical_potentials_against_the_elements_eV": {"In": -0.36, "Ga": -0.49, "As": -0.36, "Hf": -2.3, "Pt": -0.77}, "cells": [{"contact_face": "(0001)", "contact_strains_percent": [3.7, -0.2], "area_angstrom2": 86.3, "formula": "As40Ga20Hf21In27Pt64", "electron_barrier_eV": -0.06, "hole_barrier_eV": 0.57, "interface_energy_J_per_m2": 1.16, "k_mesh": [6, 2, 1], "largest_force_eV_per_angstrom": 0.062, "relaxation_settled": true, "thickest_mixed_layer_angstrom": 0.0, "contact_atoms": 85, "contact_atoms_over_3.6_angstrom_from_the_semiconductors": 60, "structure_from_the_learned_potential": {"lattice_angstrom": [[4.154, 4.154, 0.0], [-12.462, 8.308, 0.0], [-2.647, 3.167, 42.377]], "species": ["Pt", "Pt", "Pt", "Pt", "Pt", "Pt", "Pt", "Pt", "Pt", "Hf", "Hf", "Hf", "Hf", "Hf", "Hf", "Pt", "Pt", "Pt", "Pt", "Pt", "Pt", "Pt", "Pt", "Pt", "In", "In", "In", "In", "In", "In", "As", "As", "As", "As", "As", "Ga", "Ga", "Ga", "Ga", "Ga", "As", "As", "As", "As", "As", "In", "In", "In", "In", "In", "As", "As", "As", "As", "As", "Ga", "Ga", "Ga", "Ga", "Ga", "As", "As", "As", "As", "As", "In", "In", "In", "In", "In", "As", "As", "As", "As", "As", "Ga", "Ga", "Ga", "Ga", "Ga", "As", "As", "As", "As", "As", "In", "In", "In", "In", "In", "As", "As", "As", "As", "As", "Ga", "Ga", "Ga", "Ga", "Ga", "As", "As", "As", "As", "As", "In", "In", "In", "In", "In", "In", "Pt", "Pt", "Pt", "Pt", "Pt", "Pt", "Pt", "Pt", "Pt", "Pt", "Hf", "Hf", "Hf", "Hf", "Hf", "Hf", "Pt", "Pt", "Pt", "Pt", "Pt", "Pt", "Pt", "Pt", "Pt", "Pt", "Pt", "Pt", "Pt", "Pt", "Pt", "Pt", "Pt", "Pt", "Hf", "Hf", "Hf", "Pt", "Pt", "Pt", "Pt", "Pt", "Pt", "Hf", "Hf", "Hf", "Pt", "Pt", "Pt", "Pt", "Pt", "Pt", "Pt", "Pt", "Pt", "Pt", "Pt", "Pt", "Hf", "Hf", "Hf"], "cartesian_positions_angstrom": [[-0.895, 2.045, -15.064], [-1.603, 4.816, -15.06], [-3.595, 2.779, -15.058], [-2.288, 7.615, -15.032], [-7.145, 6.152, -15.032], [-5.031, 8.254, -15.021], [-7.89, 8.928, -15.025], [-8.546, 11.685, -15.028], [-10.581, 9.632, -15.025], [1.161, 4.102, -14.973], [-9.923, 6.86, -14.889], [-4.363, 5.516, -14.862], [-1.044, 6.48, -12.97], [-6.666, 7.777, -12.927], [0.265, 0.848, -12.912], [1.686, 5.778, -12.756], [-0.47, 3.653, -12.746], [-7.411, 10.493, -12.71], [-4.622, 9.854, -12.68], [-6.043, 4.985, -12.655], [2.359, 2.934, -12.687], [-3.923, 7.128, -12.622], [-3.157, 4.381, -12.594], [-9.474, 8.461, -12.573], [1.07, 4.228, -10.636], [-6.034, 10.768, -10.441], [-2.543, 6.17, -10.371], [-2.112, 2.99, -10.389], [-10.084, 9.816, -10.288], [-6.191, 5.827, -10.217], [-0.126, 6.236, -8.845], [0.009, 2.127, -8.828], [-8.119, 10.408, -8.684], [-8.279, 6.266, -8.663], [-4.27, 6.204, -8.485], [-8.24, 8.355, -7.281], [-4.164, 4.078, -7.245], [-4.197, 8.365, -7.252], [-0.004, 0.029, -7.334], [0.014, 4.169, -7.34], [-10.367, 8.328, -5.961], [-6.253, 4.137, -5.92], [-6.226, 8.313, -5.882], [2.079, 4.171, -5.958], [-2.058, 4.135, -5.942], [-6.231, 10.385, -4.323], [-2.077, 6.231, -4.323], [-6.231, 6.231, -4.323], [-10.385, 10.385, -4.323], [-2.077, 2.077, -4.323], [-8.308, 6.231, -2.726], [0.0, 6.231, -2.726], [-4.154, 6.231, -2.726], [-8.308, 10.385, -2.726], [0.0, 2.077, -2.726], [-8.308, 8.308, -1.363], [-4.154, 4.154, -1.363], [-4.154, 8.308, -1.363], [0.0, 0.0, -1.363], [0.0, 4.154, -1.363], [-10.385, 8.308, 0.0], [-6.231, 4.154, 0.0], [-6.231, 8.308, 0.0], [2.077, 4.154, 0.0], [-2.077, 4.154, 0.0], [-6.231, 10.385, 1.597], [-2.077, 6.231, 1.597], [-6.231, 6.231, 1.597], [-10.385, 10.385, 1.597], [-2.077, 2.077, 1.597], [-8.308, 6.231, 3.195], [0.0, 6.231, 3.195], [-4.154, 6.231, 3.195], [-8.308, 10.385, 3.195], [0.0, 2.077, 3.195], [-8.308, 8.308, 4.557], [-4.154, 4.154, 4.557], [-4.154, 8.308, 4.557], [0.0, 0.0, 4.557], [0.0, 4.154, 4.557], [-10.387, 8.326, 5.926], [-6.225, 4.144, 5.924], [-6.229, 8.3, 5.92], [2.071, 4.143, 5.927], [-2.077, 4.14, 5.951], [-6.222, 10.391, 7.487], [-6.214, 6.224, 7.51], [-2.07, 6.234, 7.529], [-2.094, 2.043, 7.536], [2.051, 2.085, 7.541], [-8.294, 10.39, 9.088], [-8.305, 6.24, 9.089], [-4.151, 6.251, 9.131], [-0.002, 6.209, 9.166], [-0.026, 2.024, 9.168], [-8.275, 8.325, 10.409], [-4.117, 8.353, 10.472], [-4.117, 4.179, 10.489], [-0.181, 4.096, 10.502], [-8.268, 12.388, 10.525], [-6.177, 4.182, 11.811], [1.981, 4.075, 11.822], [-6.229, 8.327, 11.885], [-10.285, 8.306, 11.911], [-2.154, 4.165, 12.017], [-2.688, 1.972, 13.459], [-9.208, 6.388, 13.498], [-6.173, 6.199, 13.52], [1.204, 2.012, 13.529], [-1.918, 6.387, 13.535], [-7.973, 9.666, 13.601], [3.529, 3.901, 13.816], [-0.27, 6.119, 15.688], [-5.16, 4.767, 15.801], [-8.618, 8.188, 15.84], [0.366, 3.344, 15.84], [-3.133, 6.778, 15.854], [-6.488, 10.285, 15.877], [-11.368, 8.87, 15.88], [-1.695, 1.308, 15.883], [-5.823, 7.49, 15.904], [-2.395, 4.054, 16.067], [-7.902, 5.392, 16.099], [-9.323, 10.942, 16.131], [-1.472, 7.283, 18.026], [-0.072, 1.765, 18.098], [-7.019, 8.651, 18.118], [-0.74, 4.55, 18.152], [-2.874, 2.411, 18.173], [-9.086, 6.592, 18.223], [-3.573, 5.189, 18.211], [-4.25, 7.918, 18.218], [1.977, 3.849, 18.217], [-7.664, 11.424, 18.228], [-9.805, 9.281, 18.23], [-6.298, 5.88, 18.241], [0.376, 3.34, 20.47], [-6.539, 10.259, 20.499], [-5.156, 4.713, 20.49], [-0.308, 6.117, 20.46], [-11.4, 8.882, 20.502], [-5.845, 7.507, 20.496], [-3.065, 6.808, 20.476], [-1.686, 1.28, 20.482], [-8.61, 8.198, 20.498], [-2.381, 4.04, 20.496], [-9.315, 10.96, 20.513], [-7.92, 5.421, 20.521], [-4.016, 3.555, 22.761], [1.513, 2.176, 22.776], [-5.406, 9.106, 22.779], [-2.588, 8.394, 22.769], [-1.206, 2.853, 22.768], [-8.132, 9.789, 22.78], [0.857, 4.945, 22.766], [-10.222, 7.721, 22.789], [-4.677, 6.333, 22.762], [-1.903, 5.668, 22.759], [3.622, 4.286, 22.78], [-7.447, 7.065, 22.774], [-0.311, 6.11, 25.051], [-11.402, 8.88, 25.074], [-5.847, 7.513, 25.046], [-3.066, 6.813, 25.046], [-1.695, 1.262, 25.074], [-8.607, 8.207, 25.059], [0.371, 3.327, 25.06], [-6.533, 10.26, 25.075], [-5.147, 4.724, 25.047], [-2.381, 4.031, 25.027], [-9.314, 10.96, 25.046], [-7.912, 5.437, 25.031]]}, "structure_relaxed_in_r2scan": {"lattice_angstrom": [[4.154, 4.154, 0.0], [-12.462, 8.308, 0.0], [-2.645, 3.162, 42.362]], "species": ["Pt", "Pt", "Pt", "Pt", "Pt", "Pt", "Pt", "Pt", "Pt", "Hf", "Hf", "Hf", "Hf", "Hf", "Hf", "Pt", "Pt", "Pt", "Pt", "Pt", "Pt", "Pt", "Pt", "Pt", "In", "In", "In", "In", "In", "In", "As", "As", "As", "As", "As", "Ga", "Ga", "Ga", "Ga", "Ga", "As", "As", "As", "As", "As", "In", "In", "In", "In", "In", "As", "As", "As", "As", "As", "Ga", "Ga", "Ga", "Ga", "Ga", "As", "As", "As", "As", "As", "In", "In", "In", "In", "In", "As", "As", "As", "As", "As", "Ga", "Ga", "Ga", "Ga", "Ga", "As", "As", "As", "As", "As", "In", "In", "In", "In", "In", "As", "As", "As", "As", "As", "Ga", "Ga", "Ga", "Ga", "Ga", "As", "As", "As", "As", "As", "In", "In", "In", "In", "In", "In", "Pt", "Pt", "Pt", "Pt", "Pt", "Pt", "Pt", "Pt", "Pt", "Pt", "Hf", "Hf", "Hf", "Hf", "Hf", "Hf", "Pt", "Pt", "Pt", "Pt", "Pt", "Pt", "Pt", "Pt", "Pt", "Pt", "Pt", "Pt", "Pt", "Pt", "Pt", "Pt", "Pt", "Pt", "Hf", "Hf", "Hf", "Pt", "Pt", "Pt", "Pt", "Pt", "Pt", "Hf", "Hf", "Hf", "Pt", "Pt", "Pt", "Pt", "Pt", "Pt", "Pt", "Pt", "Pt", "Pt", "Pt", "Pt", "Hf", "Hf", "Hf"], "cartesian_positions_angstrom": [[-0.91, 2.06, -15.058], [-1.608, 4.807, -15.054], [-3.59, 2.795, -15.05], [-2.291, 7.627, -15.037], [-7.162, 6.155, -15.031], [-5.013, 8.283, -15.021], [-7.901, 8.96, -15.014], [-8.564, 11.684, -15.03], [-10.592, 9.658, -15.033], [1.153, 4.121, -14.982], [-9.917, 6.868, -14.912], [-4.356, 5.54, -14.889], [-1.041, 6.492, -12.987], [-6.646, 7.792, -12.94], [0.262, 0.842, -12.931], [1.705, 5.78, -12.757], [-0.459, 3.656, -12.733], [-7.396, 10.533, -12.73], [-4.578, 9.867, -12.678], [-6.001, 5.018, -12.671], [2.361, 2.925, -12.7], [-3.877, 7.146, -12.638], [-3.153, 4.383, -12.618], [-9.457, 8.462, -12.598], [1.102, 4.238, -10.646], [-6.012, 10.619, -10.477], [-2.579, 6.162, -10.393], [-2.104, 2.969, -10.387], [-10.051, 9.858, -10.3], [-6.241, 5.781, -10.216], [-0.151, 6.225, -8.839], [-0.001, 2.096, -8.806], [-8.102, 10.409, -8.669], [-8.294, 6.278, -8.629], [-4.291, 6.188, -8.486], [-8.252, 8.363, -7.259], [-4.178, 4.076, -7.241], [-4.201, 8.353, -7.253], [-0.009, 0.024, -7.316], [-0.005, 4.152, -7.343], [-10.374, 8.329, -5.943], [-6.266, 4.137, -5.912], [-6.228, 8.31, -5.874], [2.066, 4.166, -5.949], [-2.073, 4.133, -5.935], [-6.231, 10.385, -4.323], [-2.077, 6.231, -4.323], [-6.231, 6.231, -4.323], [-10.385, 10.385, -4.323], [-2.077, 2.077, -4.323], [-8.308, 6.231, -2.726], [0.0, 6.231, -2.726], [-4.154, 6.231, -2.726], [-8.308, 10.385, -2.726], [0.0, 2.077, -2.726], [-8.308, 8.308, -1.363], [-4.154, 4.154, -1.363], [-4.154, 8.308, -1.363], [0.0, 0.0, -1.363], [0.0, 4.154, -1.363], [-10.385, 8.308, 0.0], [-6.231, 4.154, 0.0], [-6.231, 8.308, 0.0], [2.077, 4.154, 0.0], [-2.077, 4.154, 0.0], [-6.231, 10.385, 1.597], [-2.077, 6.231, 1.597], [-6.231, 6.231, 1.597], [-10.385, 10.385, 1.597], [-2.077, 2.077, 1.597], [-8.308, 6.231, 3.195], [0.0, 6.231, 3.195], [-4.154, 6.231, 3.195], [-8.308, 10.385, 3.195], [0.0, 2.077, 3.195], [-8.308, 8.308, 4.557], [-4.154, 4.154, 4.557], [-4.154, 8.308, 4.557], [0.0, 0.0, 4.557], [0.0, 4.154, 4.557], [-10.388, 8.322, 5.909], [-6.229, 4.152, 5.916], [-6.23, 8.298, 5.909], [2.07, 4.15, 5.913], [-2.078, 4.146, 5.936], [-6.217, 10.387, 7.479], [-6.223, 6.226, 7.522], [-2.071, 6.238, 7.529], [-2.103, 2.051, 7.535], [2.037, 2.085, 7.525], [-8.304, 10.384, 9.049], [-8.318, 6.242, 9.096], [-4.151, 6.246, 9.124], [-0.012, 6.22, 9.159], [-0.032, 2.042, 9.15], [-8.288, 8.347, 10.414], [-4.139, 8.342, 10.476], [-4.131, 4.177, 10.494], [-0.175, 4.111, 10.51], [-8.298, 12.384, 10.476], [-6.205, 4.203, 11.81], [1.998, 4.092, 11.796], [-6.251, 8.332, 11.864], [-10.348, 8.304, 11.872], [-2.153, 4.177, 12.016], [-2.654, 1.964, 13.477], [-9.211, 6.455, 13.512], [-6.076, 6.217, 13.54], [1.294, 2.01, 13.563], [-1.949, 6.412, 13.564], [-7.91, 9.673, 13.664], [3.542, 3.888, 13.818], [-0.276, 6.114, 15.722], [-5.146, 4.757, 15.844], [-8.603, 8.197, 15.875], [0.37, 3.341, 15.85], [-3.124, 6.789, 15.882], [-6.476, 10.283, 15.925], [-11.367, 8.84, 15.873], [-1.713, 1.297, 15.914], [-5.82, 7.499, 15.919], [-2.403, 4.062, 16.08], [-7.891, 5.366, 16.109], [-9.307, 10.954, 16.156], [-1.483, 7.292, 18.048], [-0.081, 1.766, 18.084], [-7.005, 8.656, 18.133], [-0.736, 4.546, 18.158], [-2.891, 2.409, 18.187], [-9.092, 6.604, 18.23], [-3.573, 5.207, 18.219], [-4.262, 7.906, 18.226], [1.96, 3.858, 18.222], [-7.662, 11.448, 18.239], [-9.824, 9.287, 18.235], [-6.299, 5.895, 18.252], [0.375, 3.332, 20.474], [-6.544, 10.266, 20.499], [-5.155, 4.705, 20.483], [-0.312, 6.106, 20.464], [-11.397, 8.884, 20.502], [-5.839, 7.505, 20.501], [-3.06, 6.803, 20.477], [-1.686, 1.275, 20.474], [-8.605, 8.206, 20.492], [-2.386, 4.036, 20.501], [-9.313, 10.954, 20.515], [-7.922, 5.418, 20.514], [-4.023, 3.534, 22.761], [1.513, 2.158, 22.779], [-5.402, 9.094, 22.778], [-2.58, 8.386, 22.769], [-1.195, 2.834, 22.771], [-8.117, 9.776, 22.784], [0.866, 4.932, 22.755], [-10.203, 7.709, 22.78], [-4.67, 6.321, 22.75], [-1.89, 5.671, 22.762], [3.637, 4.285, 22.779], [-7.432, 7.068, 22.772], [-0.306, 6.108, 25.047], [-11.398, 8.883, 25.069], [-5.845, 7.515, 25.048], [-3.062, 6.808, 25.048], [-1.692, 1.259, 25.077], [-8.597, 8.211, 25.07], [0.368, 3.325, 25.062], [-6.532, 10.258, 25.074], [-5.151, 4.726, 25.046], [-2.384, 4.031, 25.003], [-9.31, 10.956, 25.03], [-7.916, 5.437, 25.011]]}}], "notes_on_the_results": {"notes": ["at electron barriers under 0.17 eV the Fermi level is inside r²SCAN's own conduction band, whose electrons may hold the barrier up", "the search could add or remove atoms at the chemical potentials given, as if from a reservoir, and the interface energy includes what that gained; had the two crystals been their only source, with pure elements left over or the alloy's proportions shifted, the same cells would give 1.46 J/m², or less if those elements reacted in turn", "along (001) this ordered alloy is a stack of pure planes, and the search tried only three of each face's four endings, so which parent compound's layer meets the contact, and a surplus of up to a plane, may come from that limit or from only a slight preference", "the calculated gap is 0.2 to 0.4 eV narrower than the measured one"]}, "run_times": ["structure search with the learned potential PET-MAD (172 atoms): 1,039 s on 16 vCPUs (AMD EPYC).", "r²SCAN relaxation in our DFT code (172 atoms): 267 s on 16 vCPUs (AMD EPYC).", "r²SCAN single point in our DFT code (172 atoms): 973 s on 60 vCPUs (AMD EPYC)."]}